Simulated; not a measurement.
{"formula": "Gd2Ir3Al9", "space_group": "Cmcm", "property": "orbital make-up of the electronic states", "method": {"name": "r²SCAN, with Löwdin's projections of the states", "program": "our DFT code", "known_error": "In our tests on 61 crystals, our DFT code and VASP agreed within 0.05 eV on a centre and 1 point on a share nine times in ten, but another choice of orbitals often changes a share by 10 to 60% of itself, and typically moves a centre by 0.1 eV, or by 0.3 for an early metal's d and 0.7 for a metal's p."}, "notes": ["Our DFT code projects the states on free atoms' orbitals, made orthogonal by Löwdin's method, and our own script averages over energy, so counts and shares are approximate.", "A shell's centre is the mean energy of the middle 80% of its filled states, over all its element's atoms, and its marks are the means around their 10% and 90% points. Its count includes its share of the bonds, so a formally empty shell has one too.", "r²SCAN puts Gd's filled 4f states about 3 eV too high, and its empty ones too low.", "Energies are from the Fermi level, and states are counted down to −12 eV, or −17 for Gd 5d and Al 3p. A shell may have gaps between its marks, so its centre is a mean and needn't be a level. Weight in a distant band can pull a mark far out, and the centre too.", "Densities of states are of both spins, and are converged to about 5%, except beside narrow peaks and in dips. Those at the Fermi level are averaged over about 0.1 eV, so beside a steep edge they take in its tail.", "The rest of the states lies in shells that aren't named, such as most elements' outer s, or in no orbital, as between the atoms. Most metals' empty p shells aren't projected on, so their neighbours' counts and shares take in part of that weight.", "The d shell of Gd is wide enough to take in part of the neighbours' states, so its weight in the filled states and at the Fermi level can be too high.", "These states are calculated without spin–orbit coupling, which would split Gd 4f and Ir 5d.", "The remaining notes are on the crystal's structure and ground state.", "r²SCAN can choose the wrong magnetic order in a metal."], "caution": "The crystal's structure or ground state is in some doubt; see the notes after the results.", "structure": {"cell": {"a": 13.003, "b": 7.588, "c": 9.464}, "sites": [["Gd", "8g", 0.1618, 0.167, 0.25], ["Ir", "4a", 0, 0, 0], ["Ir", "8e", 0.3283, 0, 0], ["Al", "4c", 0, 0.8699, 0.25], ["Al", "8f", 0, 0.3337, 0.0473], ["Al", "8g", 0.1042, 0.5565, 0.25], ["Al", "16h", 0.1668, 0.1685, 0.5734]], "relaxed_in": "r²SCAN", "starting_structure": "a calculated one from the Materials Project"}, "values": {"filled_shells": {"Gd 5d": {"electrons_per_atom": 2.5, "centre_eV": -2.44, "lower_mark_eV": -6.2, "upper_mark_eV": -0.4}, "Gd 4f": {"electrons_per_atom": 7.0, "centre_eV": -4.98, "lower_mark_eV": -5.1, "upper_mark_eV": -4.9}, "Ir 5d": {"electrons_per_atom": 8.2, "centre_eV": -3.17, "lower_mark_eV": -5.1, "upper_mark_eV": -1.4}, "Al 3p": {"electrons_per_atom": 2.1, "centre_eV": -3.54, "lower_mark_eV": -7.7, "upper_mark_eV": -0.7}}, "states_at_the_fermi_level_per_eV_per_atom": 0.31, "mean_states_per_eV_per_atom_in_ranges_from_the_fermi_level": {"−1.5 to 0 eV": 0.51, "−0.3 to 0 eV": 0.36, "0 to 0.3 eV": 0.25, "0 to 1.5 eV": 0.15}, "shares_at_the_fermi_level_percent": {"Al 3p": 42, "Gd 5d": 27, "Ir 5d": 19, "Gd 4f": 1, "the rest": 11}, "states_at_the_fermi_level_per_eV_per_atom_of_its_element": {"Gd 5d": 0.57, "Gd 4f": 0.029, "Ir 5d": 0.27, "Al 3p": 0.2}}, "ground_state": {"method": "r²SCAN", "program": "our DFT code", "energy_above_hull_meV_per_atom": 0, "magnetic_order": "antiferromagnetic", "kind_of_order_is_decided_in_this_method": false}, "notes_on_the_results": {"notes": ["Within 1.5 eV of the Fermi level the density of states, per eV and atom and averaged over about 0.1 eV, is highest (0.63) at −0.80 eV. Within 1.5 eV of the Fermi level it is lowest (0.024) at +1.05 eV.", "The remaining notes are on the crystal's structure and ground state.", "The magnetic order is undecided, since the lowest states are too close to rank with confidence."]}, "run_times": {"this_property": ["Our DFT code, r²SCAN single point with density of states (56 atoms, 60 k-points, 315-point k-mesh for the density of states, spin-polarised): 5.2 min on 16 vCPUs (AMD EPYC)."]}}